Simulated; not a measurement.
{"formula": "Fe3Co", "space_group": "Cmmm", "property": "Bader charges", "method": {"name": "r²SCAN, with Bader's analysis of the density", "program": "our DFT code", "known_error": "In our tests on over 100 crystals, our DFT code's and VASP's mean charges of an element differed by 0.01 e in the median, and by about 0.3 e at most, in perchlorates, where our DFT code's match a calculation with all the electrons."}, "notes": ["Sites are numbered by element in the order of the structure's list, and are given only where an element's atoms differ by 0.05 e or more.", "A Bader charge is not an oxidation state: in a salt it's usually smaller, and in an alloy it also counts how the atoms share the space.", "Our own script averages the atoms' charges, and gives any maximum of the density on a bond between two like atoms of a non-metal or metalloid to those atoms.", "Electrons between the atoms, as in an electride, count as an atom's unless the density has a maximum there.", "The remaining notes are on the crystal's structure and ground state.", "r²SCAN puts the magnetic metals Cr, Fe and Co too low in energy beside many of their compounds, so one that has been made can seem unstable, most of all where that element is among its competing phases.", "r²SCAN can give a metal moments that are too large, or that the real one lacks, and can choose the wrong order."], "caution": "The crystal's structure or ground state is in some doubt; see the notes after the results.", "values": {"mean_charges_e": {"Fe": 0.04, "Co": -0.13}, "charges_of_unlike_sites_e": {"Fe1": 0.0, "Fe2": 0.06}, "mean_basin_volumes_Å3": {"Fe": 11.4, "Co": 11.6}}, "structure": {"cell": {"a": 2.847, "b": 4.025, "c": 8.027}, "sites": [["Fe", "2a", 0, 0, 0], ["Fe", "4l", 0, 0.5, 0.2531], ["Co", "2d", 0, 0, 0.5]], "relaxed_in": "r²SCAN", "starting_structure": "a calculated one from the Alexandria database"}, "ground_state": {"method": "r²SCAN", "program": "our DFT code", "energy_above_hull_meV_per_atom": 51, "magnetic_order": "ferromagnetic"}, "notes_on_the_results": {"notes": ["The remaining notes are on the crystal's structure and ground state.", "Another structure of this formula, one from the Materials Project in space group P4/mmm, lies 45 meV per atom below the crystal."]}, "run_times": {"this_property": ["Our DFT code, r²SCAN single point with Bader charges (4 atoms, 4,608 k-points, spin-polarised): 45 s on 16 vCPUs (AMD EPYC)."]}}